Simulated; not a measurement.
{"formula": "Rb2AsHCl6", "space_group": "Cm", "property": "effective masses", "method": {"name": "r²SCAN+rVV10 without spin–orbit coupling or phonons, as the bare bands' conductivity masses, averaged over each edge's carriers at 300 K", "program": "The DFT code and BoltzTraP2 26.3.1", "known_error": "In our tests against HSE06 with spin–orbit coupling, r²SCAN's mean masses were 8% off for the electrons of 12 semiconductors and 13% off for the holes of nine, which were mostly too light."}, "notes": ["A carrier's mass is the harmonic mean over directions.", "The distance to the next band is the least at one k-point, among the states within 0.1 eV of the edge.", "Coordinates of k are in the reciprocal axes of the conventional cell.", "The remaining notes are on the crystal's structure and ground state.", "The gap of a halide in r²SCAN+rVV10 is typically 25 to 35% too narrow, by our tests."], "values": {"electron_mass_mₑ": 1.0, "electron_masses_by_direction_mₑ": {"along c": 0.48, "normal to the bc plane": 2.2, "along b": 2.3}, "electron_density_of_states_mass_mₑ": 1.9, "effective_density_of_conduction_states_at_300_K_per_cm3": 6.8e+19, "conduction_bottom_at": "zone-boundary point k = (0.5, 0.5, 0)", "distance_to_the_next_conduction_band_eV": 0.54, "hole_mass_mₑ": 2.3, "hole_masses_by_direction_mₑ": {"at 11° from the normal to the ab plane": 1.3, "at 11° from a": 2.6, "along b": 7.0}, "hole_density_of_states_mass_mₑ": 3.6, "effective_density_of_valence_states_at_300_K_per_cm3": 1.7e+20, "valence_top_at": "near k = (0, 0.39, 0.5)", "distance_to_the_next_valence_band_eV": 0.86}, "structure": {"cell": {"a": 9.89, "b": 10.893, "c": 6.765, "beta": 134.33}, "sites": [["Rb", "4b", 0, 0.2435, 0], ["As", "2a", 0.4833, 0, 0.4838], ["H", "2a", 0.7886, 0, 0.2461], ["Cl", "2a", 0.2273, 0, 0.016], ["Cl", "2a", 0.3143, 0, 0.5935], ["Cl", "2a", 0.7469, 0, 0.4216], ["Cl", "2a", 0.8233, 0, 0.0488], ["Cl", "4b", 0.4972, 0.2289, 0.4966]], "relaxed_in": "r²SCAN+rVV10", "starting_structure": "a calculated one from the Alexandria database"}, "ground_state": {"method": "r²SCAN+rVV10", "program": "dft", "energy_above_hull_meV_per_atom": 13, "magnetic_order": "none"}, "run_times": {"this_property": ["r²SCAN+rVV10 single point with band energies, 5 runs (10 atoms, 36 k-points): from 6 s (bands at 63 k-points) to 27 s (bands at 320 k-points) on 16 vCPUs, summing to 58 s.", "r²SCAN+rVV10 single point with band energies (10 atoms, 36 k-points, bands at 1 k-point): 7 s on 4 vCPUs (AMD EPYC).", "BoltzTraP2, band interpolation and Boltzmann transport (10 atoms, 2 bands, 591 irreducible k-points): 5 s on 4 vCPUs (AMD EPYC).", "Together these used 16 vCPU-minutes."]}}